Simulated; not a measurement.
{"formula": "HfTe4", "space_group": "P4/mcc", "property": "surface energy and work function", "of": {"face": "(1 0 1)", "termination": "Te, with Te at 0.14 Å and Hf at 0.54 Å beneath it as cut"}, "method": {"name": "r²SCAN+rVV10 on a slab", "program": "dft", "known_error": "In our r²SCAN tests, work functions were 0.2 eV too low on average and up to 0.7 (37 faces of 16 crystals), and five elements' mean surface energies within 21% of measurement; compounds' are untested."}, "notes": ["The surface stress is rough: in our test on one face of a metal, it went from 0.8 to 1.9 N/m with the mesh and the thickness.", "The cut breaks 6.2 Hf–Te (2.98 Å), 3.1 Te–Te (2.88 Å) and 1.6 Hf–Hf (3.62 Å) bonds per nm², besides 3.1 Te–Te (3.34 Å) contacts, for the two new faces together.", "The slab is bare and stoichiometric. A learned potential (PET-OMat) chose its cut and starting positions, from which r²SCAN+rVV10 relaxed it. A reconstruction may have been missed, and no other thickness was tried.", "The values leave out spin–orbit coupling."], "caution": "Some of these results are doubtful; see the notes after them.", "values": {"surface_energy_J_per_m2": 0.5, "work_function_eV": 4.9, "tensile_surface_stress_averaged_over_directions_N_per_m": 0.2, "outer_atoms_move_out_from_slab_middle_A": {"Te": 1.09}}, "structure": {"cell": {"a": 6.577, "c": 7.235}, "sites": [["Hf", "2a", 0, 0, 0.25], ["Te", "8m", 0.1396, 0.331, 0]], "relaxed_in": "r²SCAN+rVV10", "starting_structure": "a calculated one, made by putting other elements into a structure from the Materials Project or the Crystallography Open Database and relaxing it with the learned potential PET-OMat", "slab": {"atoms": 30, "thickness_A": 14.6, "surface_cell": {"a": 6.58, "b": 9.78, "gamma": 90.0}}}, "ground_state": {"method": "r²SCAN+rVV10", "program": "dft", "energy_above_hull_meV_per_atom": 20, "magnetic_order": "none"}, "notes_on_the_results": {"notes": ["Relaxing moves Te atoms by up to 1.9 Å, so the values are of a face that has rearranged, and may no longer end as it was cut."]}, "run_times": {"this_property": ["The learned potential PET-OMat, first guess at the structure, which DFT may not use (10 atoms): 9 s on 4 vCPUs (Intel Xeon).", "The learned potential PET-OMat, screening and relaxations of candidate slabs, 3 runs (at most 112 atoms): from 49 s (1 face) to 3.0 min (13 faces) on 16 vCPUs, summing to 4.9 min.", "r²SCAN+rVV10 relaxation in a fixed cell (30 atoms, 20 k-points, cell with vacuum, 6 steps): 2.5 min on 4 vCPUs (Intel Xeon 6975P-C).", "r²SCAN+rVV10 single point (30 atoms, 48 k-points, cell with vacuum): 68 s on 16 vCPUs (AMD EPYC).", "r²SCAN+rVV10 single point (10 atoms, 672 k-points): 71 s on 4 vCPUs (AMD EPYC 9R45).", "r²SCAN+rVV10 relaxation in a fixed cell, 2 runs (cell with vacuum, 7 steps): 29 s (20 atoms, 30 k-points) and 96 s (30 atoms, 24 k-points) on 16 vCPUs (AMD EPYC).", "r²SCAN+rVV10 single point, 4 runs: from 16 s (10 atoms, 720 k-points) to 99 s (30 atoms, 54 k-points, cell with vacuum) on 16 vCPUs (AMD EPYC), summing to 3.1 min.", "Together these used 3.2 vCPU-hours.", "These runs were for 3 cuts of its faces together."]}}